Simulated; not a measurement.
{"formula": "Na2AcOsO6", "space_group": "P2_1/c", "property": "orbital make-up of the electronic states", "method": {"name": "r²SCAN, with Löwdin's projections of the states", "program": "our DFT code", "known_error": "In our tests on 61 crystals, our DFT code and VASP agreed within 0.05 eV on a centre and 1 point on a share nine times in ten, but another choice of orbitals often changes a share by 10 to 60% of itself, and typically moves a centre by 0.1 eV, or by 0.3 for an early metal's d and 0.7 for a metal's p."}, "notes": ["Our DFT code projects the states on free atoms' orbitals, made orthogonal by Löwdin's method, and our own script averages over energy, so counts and shares are approximate.", "A shell's centre is the mean energy of the middle 80% of its filled states, over all its element's atoms, and its marks are the means around their 10% and 90% points. Its count includes its share of the bonds, so a formally empty shell has one too.", "What a shell has below the lowest energy that is counted, as in the 2s bands of N, O and F, is left out, so its count can be short.", "Energies are from the Fermi level, and states are counted down to −12 eV. A shell may have gaps between its marks, so its centre is a mean and needn't be a level. Weight in a distant band can pull a mark far out, and the centre too.", "Densities of states are of both spins, and are converged to about 5%, except beside narrow peaks and in dips. Those at the Fermi level are averaged over about 0.1 eV, so beside a steep edge they take in its tail.", "The rest of the states lies in shells that aren't named, such as most elements' outer s, or in no orbital, as between the atoms. Most metals' empty p shells aren't projected on, so their neighbours' counts and shares take in part of that weight.", "The d shell of Ac is wide enough to take in part of the neighbours' states, so its weight in the filled states and at the Fermi level can be too high.", "The f shell of Ac is empty in the free atom, so its count is mixed in from other states, and its weight in the filled states and at the Fermi level depends much on the projection.", "These states are calculated without spin–orbit coupling, which would split Os 5d.", "The remaining notes are on the crystal's structure and ground state.", "Without a U, r²SCAN can turn an insulating oxide or halide with moments into a metal.", "The magnetic orders were compared without spin–orbit coupling, which is strong on Os, and can change which is lowest.", "r²SCAN can give a metal moments that are too large, or that the real one lacks, and can choose the wrong order."], "caution": "The crystal's structure or ground state is in some doubt; see the notes after the results.", "structure": {"cell": {"a": 5.649, "b": 5.979, "c": 9.938, "beta": 124.25}, "sites": [["Na", "4e", 0.2279, 0.0411, 0.7311], ["Ac", "2a", 0, 0, 0], ["Os", "2d", 0.5, 0, 0.5], ["O", "4e", 0.1783, 0.1556, 0.4617], ["O", "4e", 0.2789, 0.7384, 0.4213], ["O", "4e", 0.3947, 0.0734, 0.2874]], "relaxed_in": "r²SCAN", "starting_structure": "a calculated one from the Alexandria database"}, "values": {"filled_shells": {"Ac 6d": {"electrons_per_atom": 1.1, "centre_eV": -3.96, "lower_mark_eV": -6.8, "upper_mark_eV": -1.6}, "Ac 5f": {"electrons_per_atom": 0.5, "centre_eV": -3.34, "lower_mark_eV": -6.4, "upper_mark_eV": -1.7}, "Os 5d": {"electrons_per_atom": 4.8, "centre_eV": -6.34, "lower_mark_eV": -6.9, "upper_mark_eV": -2.7}, "O 2p": {"electrons_per_atom": 4.8, "centre_eV": -3.43, "lower_mark_eV": -6.5, "upper_mark_eV": -1.8}}, "states_at_the_fermi_level_per_eV_per_atom": 0.32, "mean_states_per_eV_per_atom_in_ranges_from_the_fermi_level": {"−1.5 to 0 eV": 0.065, "−0.3 to 0 eV": 0.26, "0 to 0.3 eV": 0.47, "0 to 1.5 eV": 0.33}, "shares_at_the_fermi_level_percent": {"O 2p": 46, "Os 5d": 44, "Ac 6d": 4, "Ac 5f": 2, "the rest": 4}, "states_at_the_fermi_level_per_eV_per_atom_of_its_element": {"Ac 6d": 0.13, "Ac 5f": 0.061, "Os 5d": 1.43, "O 2p": 0.25}}, "ground_state": {"method": "r²SCAN", "program": "our DFT code", "energy_above_hull_meV_per_atom": 63, "magnetic_order": "ferromagnetic", "kind_of_order_is_decided_in_this_method": false}, "notes_on_the_results": {"notes": ["Within 1.5 eV of the Fermi level the density of states, per eV and atom and averaged over about 0.1 eV, is highest (0.76) at +0.30 eV. It stays above half of that from +0.12 to +0.47 eV. Unaveraged, it is under 0.002, as in a gap or a very light band, from about −1.51 to −0.66 eV.", "The remaining notes are on the crystal's structure and ground state.", "The magnetic order is undecided, since the lowest states are too close to rank with confidence."]}, "run_times": {"this_property": ["Our DFT code, r²SCAN single point with density of states (20 atoms, 210 k-points, 1,056-point k-mesh for the density of states, spin-polarised): 5.7 min on 16 vCPUs (Intel Xeon)."]}}